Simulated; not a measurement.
{"formula": "Sn2SbTe", "space_group": "I4_1/amd", "property": "Bader charges", "method": {"name": "r²SCAN+rVV10, with Bader's analysis of the density", "program": "our DFT code", "known_error": "In our tests on over 100 crystals, our DFT code's and VASP's mean charges of an element differed by 0.01 e in the median, and by about 0.3 e at most, in perchlorates, where our DFT code's match a calculation with all the electrons."}, "notes": ["A Bader charge is not an oxidation state: in a salt it's usually smaller, and in an alloy it also counts how the atoms share the space.", "Our own script averages the atoms' charges, and gives any maximum of the density on a bond between two like atoms of a non-metal or metalloid to those atoms.", "Electrons between the atoms, as in an electride, count as an atom's unless the density has a maximum there.", "The values leave out spin–orbit coupling."], "structure": {"origin_choice": 2, "cell": {"a": 6.163, "c": 12.541}, "sites": [["Sn", "8e", 0, 0.25, 0.1175], ["Sb", "4a", 0, 0.75, 0.125], ["Te", "4b", 0, 0.25, 0.375]], "relaxed_in": "r²SCAN+rVV10", "starting_structure": "a calculated one from the Alexandria database"}, "values": {"mean_charges_e": {"Sn": 0.52, "Sb": -0.42, "Te": -0.62}, "mean_basin_volumes_Å3": {"Sn": 25.5, "Sb": 32.7, "Te": 35.4}}, "ground_state": {"method": "r²SCAN+rVV10", "program": "our DFT code", "energy_above_hull_meV_per_atom": 24, "magnetic_order": "none"}, "run_times": {"this_property": ["Our DFT code, r²SCAN+rVV10 single point with Bader charges (8 atoms, 392 k-points): 20 s on 4 vCPUs (AMD EPYC)."]}}